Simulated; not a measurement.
{"formula": "Ti6C4P", "space_group": "Cmcm", "property": "orbital make-up of the electronic states", "method": {"name": "r²SCAN, with Löwdin's projections of the states", "program": "our DFT code", "known_error": "In our tests on 61 crystals, our DFT code and VASP agreed within 0.05 eV on a centre and 1 point on a share nine times in ten, but another choice of orbitals often changes a share by 10 to 60% of itself, and typically moves a centre by 0.1 eV, or by 0.3 for an early metal's d and 0.7 for a metal's p."}, "notes": ["Our DFT code projects the states on free atoms' orbitals, made orthogonal by Löwdin's method, and our own script averages over energy, so counts and shares are approximate.", "A shell's centre is the mean energy of the middle 80% of its filled states, over all its element's atoms, and its marks are the means around their 10% and 90% points. Its count includes its share of the bonds, so a formally empty shell has one too.", "Energies are from the Fermi level, and states are counted down to −17 eV. A shell may have gaps between its marks, so its centre is a mean and needn't be a level. Weight in a distant band can pull a mark far out, and the centre too.", "Densities of states are of both spins, and are converged to about 5%, except beside narrow peaks and in dips. Those at the Fermi level are averaged over about 0.1 eV, so beside a steep edge they take in its tail.", "The rest of the states lies in shells that aren't named, such as most elements' outer s, or in no orbital, as between the atoms. Most metals' empty p shells aren't projected on, so their neighbours' counts and shares take in part of that weight."], "structure": {"cell": {"a": 3.144, "b": 10.198, "c": 15.937}, "sites": [["Ti", "4a", 0, 0, 0], ["Ti", "4c", 0, 0.156, 0.25], ["Ti", "8f", 0, 0.2742, 0.5782], ["Ti", "8f", 0, 0.4622, 0.1525], ["C", "8f", 0, 0.0911, 0.124], ["C", "8f", 0, 0.3614, 0.0409], ["P", "4c", 0, 0.8378, 0.25]], "relaxed_in": "r²SCAN", "starting_structure": "a calculated one from the Alexandria database"}, "values": {"filled_shells": {"Ti 3d": {"electrons_per_atom": 2.8, "centre_eV": -2.83, "lower_mark_eV": null, "upper_mark_eV": -0.6}, "C 2p": {"electrons_per_atom": 3.4, "centre_eV": -3.36, "lower_mark_eV": -5.0, "upper_mark_eV": -2.1}, "P 3p": {"electrons_per_atom": 3.9, "centre_eV": -4.16, "lower_mark_eV": -5.7, "upper_mark_eV": -2.2}}, "states_at_the_fermi_level_per_eV_per_atom": 0.21, "mean_states_per_eV_per_atom_in_ranges_from_the_fermi_level": {"−1.5 to 0 eV": 0.32, "−0.3 to 0 eV": 0.29, "0 to 0.3 eV": 0.23, "0 to 1.5 eV": 0.45}, "shares_at_the_fermi_level_percent": {"Ti 3d": 89, "C 2p": 6, "P 3p": 1, "the rest": 4}, "states_at_the_fermi_level_per_eV_per_atom_of_its_element": {"Ti 3d": 0.34, "C 2p": 0.035, "P 3p": 0.024}}, "ground_state": {"method": "r²SCAN", "program": "our DFT code", "energy_above_hull_meV_per_atom": 0, "magnetic_order": "none"}, "notes_on_the_results": {"notes": ["Part of Ti 3d lies far down, among the s bands, which pull its lower mark down to −7.6 eV, so that isn't given as a value.", "Within 1.5 eV of the Fermi level the density of states, per eV and atom and averaged over about 0.1 eV, is highest (0.67) at +1.45 eV. Within 1.5 eV of the Fermi level it is lowest (0.20) at +0.05 eV."]}, "run_times": {"this_property": ["Our DFT code, r²SCAN single point with density of states (22 atoms, 432 k-points, 2,420-point k-mesh for the density of states): 77 s on 16 vCPUs (AMD EPYC)."]}}